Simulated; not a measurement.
{"material": "amorphous Sb₁₄Ge₁₃Te₇₃", "nominal_atomic_percent": {"Ge": 13.0, "Sb": 14.0, "Te": 73.0}, "how_its_cells_were_made": "A learned potential (a NEP) cooled 6 melts of about 100 atoms (starting temperature 1200 K) at 0.7 to 2.1 K/ps, under 0.3 GPa, and another, PET-MAD, annealed them. VASP, in r²SCAN+rVV10 without spin, then relaxed each glass's atoms and volume at 0 K. The melts were cooled under a load, which was chosen to bring six trial glasses near their measured densities. So fast a quench leaves more disorder than a real glass has, and the composition may really crystallise or unmix.", "cell": "Number 1 of 4. One cell's values scatter about the glass's.", "atoms_in_the_cell": {"Ge": 13, "Sb": 14, "Te": 73}, "structure": {"method": "A learned potential's quench, last relaxed in r²SCAN+rVV10 by our DFT code.", "cubic_cell_side_angstrom": 15.073, "positions_angstrom": {"Ge": [[6.35, 11.1, 14.84], [4.2, 12.53, 8.87], [11.16, 14.02, 12.28], [6.97, 13.74, 11.93], [1.17, 4.11, 4.99], [1.09, 3.62, 13.04], [14.04, 10.94, 11.77], [7.46, 6.05, 14.23], [0.76, 0.49, 6.19], [0.18, 7.45, 12.81], [13.63, 0.81, 14.36], [11.58, 8.73, 10.06], [8.2, 1.44, 2.83]], "Sb": [[1.01, 5.28, 9.23], [0.77, 11.39, 2.36], [3.89, 6.24, 11.71], [1.57, 7.99, 4.4], [10.1, 0.24, 8.51], [6.77, 12.13, 4.79], [6.34, 7.5, 5.1], [9.03, 9.62, 7.19], [1.49, 2.15, 1.58], [8.96, 5.51, 10.94], [5.29, 3.29, 0.7], [4.99, 4.05, 4.78], [12.65, 3.21, 6.83], [13.24, 1.89, 10.76]], "Te": [[0.48, 7.17, 1.79], [10.68, 4.61, 4.64], [11.12, 1.48, 13.01], [3.05, 9.43, 1.96], [3.13, 8.99, 7.29], [9.31, 4.42, 0.28], [6.1, 4.46, 12.69], [7.41, 5.3, 2.97], [0.95, 13.35, 10.12], [10.66, 2.98, 9.07], [4.79, 9.06, 13.93], [8.43, 6.55, 6.9], [6.76, 6.12, 9.08], [9.45, 10.21, 9.9], [6.23, 0.58, 8.86], [13.99, 4.73, 11.43], [5.82, 9.77, 7.02], [13.31, 9.68, 8.33], [7.37, 1.44, 14.96], [0.9, 10.14, 13.53], [6.89, 3.18, 6.93], [4.87, 1.74, 3.11], [13.05, 12.74, 13.6], [2.0, 13.75, 3.78], [3.34, 6.21, 7.19], [10.94, 1.95, 2.64], [3.58, 11.22, 11.13], [3.11, 12.48, 5.99], [5.91, 6.92, 1.15], [11.54, 0.68, 6.04], [11.32, 4.8, 13.38], [3.31, 14.96, 9.54], [11.8, 8.98, 2.55], [0.76, 11.98, 7.62], [13.78, 13.75, 6.51], [2.47, 5.04, 2.9], [5.96, 9.63, 11.45], [8.24, 13.66, 2.57], [7.21, 1.23, 11.46], [14.85, 10.19, 4.67], [5.51, 14.58, 5.86], [6.85, 12.77, 9.46], [8.6, 7.81, 12.68], [11.06, 6.34, 9.19], [2.36, 6.06, 14.06], [11.63, 8.92, 6.29], [2.94, 3.02, 6.59], [3.0, 3.78, 10.64], [12.86, 5.87, 3.43], [9.17, 12.56, 6.44], [0.37, 0.81, 12.26], [9.04, 12.6, 13.07], [8.28, 9.27, 3.99], [14.73, 6.12, 5.84], [14.12, 9.41, 0.58], [10.43, 10.83, 0.93], [11.53, 14.55, 1.3], [8.21, 9.15, 1.1], [13.94, 13.91, 2.71], [12.4, 8.85, 12.46], [10.66, 13.05, 4.01], [11.24, 6.75, 0.86], [3.23, 1.92, 14.37], [8.01, 0.96, 5.69], [14.39, 3.37, 0.24], [0.72, 14.54, 0.69], [5.66, 14.41, 0.72], [12.2, 13.93, 9.85], [14.99, 2.15, 8.38], [4.91, 11.54, 2.1], [4.68, 13.11, 13.22], [1.41, 7.84, 10.42], [14.53, 2.19, 4.38]]}}, "density": {"method": "The volume that VASP's r²SCAN+rVV10 gave after the learned potential's quench.", "known_error": "It was about 4% under the measured density in 32 chalcogenide glasses and films.", "g_per_cm3": 5.8}, "thermal_conductivity": {"method": "Calculated by the harmonic theory of Allen and Feldman, in r²SCAN+rVV10 without spin, by our plane-wave PAW DFT code. That relaxed the cell's atoms again at its volume, to 0.003 eV/Å, and found its force constants by perturbation theory, at 300 eV and Γ. They were interpolated to 4×4×4 wavevectors. The long-ranged forces of the Born charges are left out in this cell, where the filled and empty levels at that k-point, which may be a defect's, lie within 0.5 eV, and the levels there are smeared by 0.05 eV. A mode's diffusivity sums its couplings to the others by the heat flux, and we gave that sum's delta function a Gaussian's standard deviation of 0.27 meV, which is four spacings of the lower half of the modes. The modes have Bose–Einstein statistics, and the structure is frozen at every temperature. Anharmonicity, the long free paths of sound waves, any electrons' heat and a film's interfaces are left out.", "known_error": "It usually reads low, and it failed its check on changes. For about 35 chalcogenide glasses and films at room temperature, it gave a median of about 0.75 of the measured value, and 0.6 to 1.15 for eight in ten. Most bulk selenides read about 0.7, as did Ge₂Sb₂Te₅, the best-measured film, while one laboratory's films and two Te-rich glasses mostly read high. It followed the changes among bulk Ge–Ga–Se glasses, but among like tellurides it did worse than assuming none. Other temperatures are unchecked, and many such glasses soften or crystallise below 600 K.", "at_300_k_w_per_m_k": 0.161, "along_x_y_and_z_at_300_k_w_per_m_k": [0.151, 0.158, 0.172], "by_temperature_w_per_m_k": {"100 K": 0.151, "150 K": 0.157, "200 K": 0.159, "250 K": 0.16, "300 K": 0.161, "400 K": 0.161, "500 K": 0.161, "600 K": 0.162}}, "notes_on_the_results": {"remarks": ["1 of the 6 melts showed Bragg peaks at first, and ended amorphous only when cooled again, faster.", "2 of the 6 melts ended with crystallites or stacked layers, and are left out."]}, "run_times": ["r²SCAN+rVV10 relaxation, perturbation theory and Allen–Feldman sums in our DFT code (100 atoms): 3,170 s on 16 vCPUs (AMD EPYC)."]}